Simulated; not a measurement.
{"formula": "C4H16I4N2O2Pb", "space_group": "P2_1/c", "property": "relaxed structure and formation energy", "method": {"name": "r²SCAN+rVV10", "program": "our DFT code", "known_error": "On molecular and organic crystals with hydrogen in our tests, none with a Hubbard U, it put 14 formation energies 0.1 eV per atom below their measured enthalpies, and made volumes 5% too small, on average. Its competing phases and elements may have used any of our builds. Put on one zero, their energies agreed within 0.13 meV per atom in nine of ten, but about one magnetic run in fifty ended in another state."}, "notes": ["The values with spin–orbit coupling rest on a further run, with no atom moved. All the others leave it out. In our tests on six compounds, our DFT code and VASP differed by 0.01 eV per atom on average in the coupling's effect on the formation energy.", "The hull is built from a list of measured and predicted phases of these elements, in the same method. Most of those were relaxed by a learned potential and then loosely by DFT, which in a few left the potential's cell as it was.", "Without spin–orbit coupling, which lowers free atoms of Tl, Pb, Bi and Po, the cohesive energy is too high.", "The formation energy leaves out zero-point energy, which matters with so much hydrogen, and in our tests those of compounds rich in N–H bonds lay 0.06 to 0.19 eV per atom below their measured enthalpies.", "An organic compound can lie far above the hull and still keep, since its bonds change only over high barriers.", "The groups are judged by their atoms' distances, and leave out bonds to metals.", "A label such as H1 counts that element's sites, in the structure's order.", "The formation energy is relative to N₂ molecules, H₂ molecules, fcc Pb, graphite, O₂ molecules and solid I₂.", "Our list of phases has no other structure of this formula, so none was compared.", "The gap in r²SCAN+rVV10 is typically 20 to 30% too narrow, by our tests.", "With spin–orbit coupling a gap in r²SCAN+rVV10 is usually too narrow, so it needn't be nearer the real one than the gap without."], "caution": "Some of these results are doubtful; see the notes after them.", "structure": {"cell": {"a": 10.097, "b": 8.972, "c": 8.88, "beta": 100.34}, "sites": [["N", "4e", 0.2829, 0.0763, 0.4768], ["H", "4e", 0.2064, 0.0097, 0.4215], ["H", "4e", 0.2507, 0.1854, 0.4734], ["H", "4e", 0.2497, 0.0579, 0.7033], ["H", "4e", 0.2617, 0.6973, 0.1034], ["H", "4e", 0.3624, 0.0737, 0.4187], ["H", "4e", 0.3881, 0.6671, 0.2667], ["H", "4e", 0.4189, 0.0928, 0.6832], ["H", "4e", 0.4555, 0.7241, 0.5426], ["Pb", "2a", 0, 0, 0], ["C", "4e", 0.3283, 0.029, 0.639], ["C", "4e", 0.3543, 0.6359, 0.1468], ["O", "4e", 0.4543, 0.6685, 0.0565], ["I", "4e", 0.0237, 0.6998, 0.8058], ["I", "4e", 0.3188, 0.0415, 0.0733]], "relaxed_in": "r²SCAN+rVV10", "before_relaxation": {"source": "a measured one from the Crystallography Open Database", "space_group": "P2_1/c", "cell": {"a": 10.214, "b": 9.056, "c": 8.935, "beta": 100.26}, "sites": [["N", "4e", 0.2793, 0.0728, 0.4733], ["H", "4e", 0.2186, 0.0083, 0.4296], ["H", "4e", 0.243, 0.1622, 0.4713], ["H", "4e", 0.2625, 0.0544, 0.6954], ["H", "4e", 0.2699, 0.6862, 0.1034], ["H", "4e", 0.3471, 0.0744, 0.4231], ["H", "4e", 0.3832, 0.6635, 0.2457], ["H", "4e", 0.4099, 0.0803, 0.6728], ["H", "4e", 0.4576, 0.7401, 0.5413], ["Pb", "2a", 0, 0, 0], ["C", "4e", 0.328, 0.0284, 0.6334], ["C", "4e", 0.352, 0.6338, 0.1412], ["O", "4e", 0.4486, 0.6685, 0.0515], ["I", "4e", 0.0202, 0.7087, 0.7958], ["I", "4e", 0.3138, 0.0433, 0.0694]]}}, "values": {"formation_energy_eV_per_atom": -0.462, "energy_above_hull_meV_per_atom": 86, "cohesive_energy_eV_per_atom": 3.65, "band_gap_eV": 2.28, "gap_is_direct": true, "least_direct_gap_eV": 2.28, "density_g_per_cm3": 3.52, "volume_Å3_per_atom": 13.64, "magnetic_order": "none", "formation_energy_with_spin_orbit_eV_per_atom": -0.451, "band_gap_with_spin_orbit_eV": 1.39, "least_direct_gap_with_spin_orbit_eV": 1.39, "covalent_groups_of_non_metals_per_formula_unit": {"C2H8NO": 2}, "dimensions_of_bonding": 2, "is_polar": false, "nearest_neighbours_Å": {"H–O": 0.97, "N–H": 1.03, "H–C": 1.09, "H–I": 2.65, "Pb–I": 3.19}, "neighbours": {"N": "3 H at 1.03 Å and 1 C at 1.49 Å", "H1 and H2": "1 N at 1.03 Å, facing 1 I at 2.65 to 2.70 Å (N–H···I 144 to 171°)", "H3, H4, H6 and H7": "1 C at 1.09 to 1.10 Å", "H5": "1 N at 1.03 Å, facing 1 O at 2.01 Å (N–H···O 136°)", "H8": "1 O at 0.97 Å, facing 1 I at 2.79 Å (O–H···I 145°)", "Pb": "6 I (2 at 3.19 and 4 at 3.23 Å) [PbI₆ octahedron]", "C1": "2 H at 1.09 Å (109° apart), 1 N at 1.49 Å and 1 C at 1.50 Å (N–C–C 110°)", "C2": "2 H at 1.09 and 1.10 Å (108° apart), 1 O at 1.43 Å and 1 C at 1.50 Å (O–C–C 108°)", "O": "1 H at 0.97 Å and 1 C at 1.43 Å", "I1": "1 H at 2.70 Å (bonded to another atom) and 2 Pb at 3.23 Å (Pb–I–Pb 156°)", "I2": "1 H at 2.65 Å (bonded to another atom) and 1 Pb at 3.19 Å"}, "lowest_mixture_of_other_formulas": [{"formula": "NH4I", "space_group": "P4/nmm", "share_of_atoms": 0.414, "formation_energy_eV_per_atom": -0.499, "structure_is_from": "the Materials Project"}, {"formula": "H2O", "space_group": "R-3", "share_of_atoms": 0.207, "formation_energy_eV_per_atom": -1.067, "structure_is_from": "the Materials Project"}, {"formula": "CH4", "space_group": "I-43m", "share_of_atoms": 0.172, "formation_energy_eV_per_atom": -0.258, "structure_is_from": "the Materials Project"}, {"formula": "PbI2", "space_group": "P6_3mc", "share_of_atoms": 0.103, "formation_energy_eV_per_atom": -0.732, "structure_is_from": "the Materials Project"}, {"formula": "C", "share_of_atoms": 0.103}], "energy_above_that_mixture_meV_per_atom": 86}, "measured": ["Measured at an unlisted temperature: a = 10.214 Å, b = 9.056 Å, c = 8.935 Å and β = 100.26° (Mercier et al., Inorganic Chemistry, 2004; COD 4312213). The relaxed volume is 2.7% smaller. In the measured cell, the relaxed fractional coordinates put every atom but H within 0.13 Å of its measured place, and every H within 0.23 Å. A measured place of H is often rough, above all where it was found with X-rays, which hardly see H and put it too near the atom that it is bonded to.", "Measured: volume 13.91 Å³/atom (173 K, diffraction).", "Measured: volume 14.02 Å³/atom (293 K, diffraction)."], "notes_on_the_results": {"notes": ["DFT reaches this structure both by itself and after a learned potential has taken the relaxation's first steps. No distortion of lower symmetry was looked for, except any that an order of spins or orbitals brings, so the crystal may be unstable against one.", "Through its 6 I, Pb shares corners with 4 Pb (Pb–I–Pb 156°). That count leaves out N, C and O.", "The strongest bonds, judged by their lengths, form layers and separate C₂H₈ON groups, and the shortest contact between those is H–O at 2.01 Å. That joins two of one kind of part, and not parts of different kinds. Between atoms other than H it is N–O at 2.85 Å.", "The relaxed crystal is itself among the listed phases, and the Materials Project or the COD lists a sample in its space group.", "No moments survive from a start with parallel spins.", "The band gap is direct, at the zone-boundary point k = (0.5, 0, 0). Here k is in the reciprocal axes of the conventional cell.", "Its band edges weren't searched for again with spin–orbit coupling, so its gap with that may be too wide."]}, "run_times": {"relaxation_and_ground_state": ["The learned potential PET-MAD, first guess at the structure, which DFT may not use (58 atoms): 34 s on 4 vCPUs (AMD EPYC).", "Our DFT code, r²SCAN+rVV10 single point, 3 runs (58 atoms): from 8 s (12 k-points) to 20 s (18 k-points, spin-polarised) on 16 vCPUs (AMD EPYC), summing to 47 s.", "Our DFT code, r²SCAN+rVV10 relaxation, 4 runs (58 atoms): from 10 s (54 k-points, 2 steps) to 47 s (18 k-points, 11 steps) on 16 vCPUs (AMD EPYC), summing to 1.9 min.", "Our DFT code, r²SCAN+rVV10 single point with band energies, 4 runs (58 atoms, 18 k-points): from 9 s (bands at 6 k-points) to 36 s (bands at 60 k-points) on 16 vCPUs (AMD EPYC), summing to 72 s.", "Our DFT code, r²SCAN+rVV10+SOC single point with band energies (58 atoms, 12 k-points, bands at 13 k-points): 33 s on 16 vCPUs (AMD EPYC).", "Together these used 73 vCPU-minutes."]}}